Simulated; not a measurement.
{"formula": "LuYTe3", "space_group": "C2", "property": "Bader charges", "method": {"name": "r²SCAN+rVV10, with Bader's analysis of the density", "program": "our DFT code", "known_error": "In our tests on over 100 crystals, our DFT code's and VASP's mean charges of an element differed by 0.01 e in the median, and by about 0.3 e at most, in perchlorates, where our DFT code's match a calculation with all the electrons."}, "notes": ["A Bader charge is not an oxidation state: in a salt it's usually smaller, and in an alloy it also counts how the atoms share the space.", "Our own script averages the atoms' charges, and gives any maximum of the density on a bond between two like atoms of a non-metal or metalloid to those atoms.", "The values leave out spin–orbit coupling.", "The remaining notes are on the crystal's structure and ground state.", "Without spin–orbit coupling, a narrow gap in r²SCAN+rVV10 of a compound of Sb, Te, Hg or Tl can be too wide as well as too narrow.", "With spin–orbit coupling a gap in r²SCAN+rVV10 is usually too narrow, so it needn't be nearer the real one than the gap without."], "structure": {"cell": {"a": 7.408, "b": 12.874, "c": 7.47, "beta": 109.28}, "sites": [["Lu", "2a", 0, 0, 0], ["Lu", "2a", 0, 0.3351, 0], ["Y", "2a", 0, 0.6657, 0], ["Y", "2b", 0, 0.502, 0.5], ["Te", "4c", 0.2429, 0.1667, 0.2484], ["Te", "4c", 0.2465, 0.9972, 0.7482], ["Te", "4c", 0.2494, 0.335, 0.7525]], "relaxed_in": "r²SCAN+rVV10", "starting_structure": "a calculated one from the Alexandria database"}, "values": {"mean_charges_e": {"Lu": 1.8, "Y": 1.86, "Te": -1.22}, "mean_basin_volumes_Å3": {"Lu": 15.7, "Y": 16.2, "Te": 45.3}}, "ground_state": {"method": "r²SCAN+rVV10", "program": "our DFT code", "energy_above_hull_meV_per_atom": 0, "magnetic_order": "none"}, "run_times": {"this_property": ["Our DFT code, r²SCAN+rVV10 single point with Bader charges (10 atoms, 5×5×5 k-mesh): 13 s on 16 vCPUs (AMD EPYC)."]}}